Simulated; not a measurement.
{"formula": "Sn(SO3)2", "space_group": "P2_1/c", "property": "point defect", "of": {"defect": "Cl on O's site", "site": ["O", "4e", 0.0859, 0.0769, 0.7522]}, "method": {"name": "HSE06 supercell at one k-point, with the atoms held where r²SCAN left them after a search in PBEsol, and corrected for its size", "program": "VASP 6.6.1, with our DFT code for the band gap and the permittivities, and pydefect 0.10.1 for the correction"}, "notes": ["VASP then ran HSE06 on three of the defect's structures and on the perfect cell, with the atoms held. Those are the states that were stable in r²SCAN or might become so, and the hybrid hasn't tested any other charge. The valence-band top is the perfect cell's highest level, moved by r²SCAN's step from its k-point to the true top, and the gap of 4.4 eV is HSE06's by our DFT code. These values leave out spin–orbit coupling, which hardly changes the ground state's gap.", "Only the nearest neighbours are listed, so longer bonds may be left out.", "The remaining notes are on the crystal's structure and ground state.", "The gap in r²SCAN is typically 20 to 30% too narrow, by our tests."], "caution": "Some of these results are doubtful; see the notes after them.", "structure": {"cell": {"a": 4.734, "b": 8.421, "c": 7.083, "beta": 114}, "sites": [["Sn", "2a", 0, 0, 0], ["S", "4e", 0.3432, 0.1589, 0.7092], ["O", "4e", 0.0859, 0.0769, 0.7522], ["O", "4e", 0.2746, 0.1619, 0.2107], ["O", "4e", 0.3693, 0.6511, 0.581]], "relaxed_in": "r²SCAN", "starting_structure": "a guess, made by putting other elements into another crystal's structure, and relaxing or resizing it with learned potentials"}, "values": {"host_band_gap_eV": 4.38, "stable_charges": [1, 0, -1], "transition_levels": [{"charges": "+1/0", "above_valence_band_eV": 2.16, "below_conduction_band_eV": 2.22}, {"charges": "0/-1", "above_valence_band_eV": 3.61, "below_conduction_band_eV": 0.77}]}, "ground_state": {"method": "r²SCAN", "program": "our DFT code", "energy_above_hull_meV_per_atom": 53, "magnetic_order": "none"}, "notes_on_the_results": {"notes": ["Charges from +1 to −1 were calculated, in a supercell of 72 atoms whose images lie 10.0 Å apart. There, at one mean-value k-point, away from Γ, VASP relaxed 13 defect structures with PBEsol, and then, with r²SCAN, the best at each charge that the defect held. A relaxation stops, often at its first step in the second functional, once it is predicted to gain under 4 meV more in the first or 8 meV in the second, and that gain is counted. One that runs out of steps may have up to 50 meV left. The size correction (after Kumagai and Oba) uses a static permittivity of 5.1 to 9.1 by axis. Of three sites it is on the one that is lowest at a charge of +1, by 0.23 and 0.41 eV in PBEsol. Its other charges were started only there, and on another site its levels may differ.", "As the Fermi level rises through the gap, the defect's charge goes from +1 to 0, then −1. (+1/0) lies 2.16 eV above the valence-band top and 2.22 eV below the conduction-band bottom. (0/−1) lies 3.61 eV above the valence-band top and 0.77 eV below the conduction-band bottom.", "Counting from the valence-band top, the study from r²SCAN's energies, in the same gap, has (+1/0) at 2.12 eV; (0/−1) at 3.56 eV.", "At a charge of +1, it has 1 S at 2.24 Å and 1 Sn at 2.61 Å, where O had 1 S at 1.53 Å and 1 Sn at 2.06 Å, and lies 0.6 Å off the site. At a charge of 0, with one unpaired electron and 58% of the atoms' spin on one S, it has 1 Sn at 2.34 Å, where O had 1 S at 1.53 Å and 1 Sn at 2.06 Å (of which 1 S is now 2.92 Å away), and lies 0.6 Å off the site, and one S atom has moved 1.0 Å away from the defect's site. At a charge of −1, it has 1 Sn at 2.30 Å, where O had 1 S at 1.53 Å and 1 Sn at 2.06 Å (of which 1 S is now 3.13 Å away), and lies 0.5 Å off the site, and one S atom has moved 1.3 Å away from the defect's site.", "In the study in r²SCAN, the last electron at a charge of −1 is bound hardly more deeply, if at all, than one that traps itself in the perfect crystal, which gains 0.78 eV with its self-interaction avoided. So it may belong or pass to the host, and that charge may not be stable. HSE06 often makes so wide a gap too narrow, by a few tenths of an eV or, in the widest, by over 2 eV, so levels may lie further from one edge or both than is given, and one just inside the true gap may be missed."], "on_the_method": {"known_error": "Twenty donors' levels were 0.13 eV from measured ones on average, but the eight deeper than 0.1 eV were 0.3 off and the worst 1.2."}}, "run_times": {"this_property": ["Our DFT code, r²SCAN single point (18 atoms, 40 k-points): 17 s on 4 vCPUs (Intel Xeon).", "Our DFT code, HSE06 single point with band energies (18 atoms, 24 k-points, bands at 2 k-points): 40 s on 16 vCPUs (AMD EPYC).", "Our DFT code, r²SCAN single point with band energies (18 atoms, 72 k-points, bands at 4 k-points): 32 s on 4 vCPUs (Intel Xeon).", "Our DFT code, r²SCAN DFPT Γ-point phonons, permittivity and Born charges with their ground state (18 atoms, 40 k-points, further k-points of its own for the field's response): 29 s on 16 vCPUs (AMD EPYC).", "pydefect, finite-size charge corrections, 14 runs: 2 to 4 s each on 4 vCPUs (AMD EPYC), summing to 41 s.", "Its runs, timed or not, include those on the perfect crystal, and the semilocal search for the defect's structures."]}}